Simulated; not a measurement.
{"formula": "Cs4FeSe4", "space_group": "P4_2/nmc", "property": "Bader charges", "method": {"name": "r²SCAN+rVV10, with Bader's analysis of the density", "program": "our DFT code", "known_error": "In our tests on over 100 crystals, our DFT code's and VASP's mean charges of an element differed by 0.01 e in the median, and by about 0.3 e at most, in perchlorates, where our DFT code's match a calculation with all the electrons."}, "notes": ["A Bader charge is not an oxidation state: in a salt it's usually smaller, and in an alloy it also counts how the atoms share the space.", "Our own script averages the atoms' charges, and gives any maximum of the density on a bond between two like atoms of a non-metal or metalloid to those atoms.", "The remaining notes are on the crystal's structure and ground state.", "r²SCAN+rVV10 can choose the wrong magnetic order, or give one to a crystal that really has none."], "caution": "The crystal's structure or ground state is in some doubt; see the notes after the results.", "structure": {"origin_choice": 2, "cell": {"a": 9.906, "c": 7.222}, "sites": [["Cs", "8g", 0.25, 0.0264, 0.5977], ["Fe", "2a", 0.75, 0.25, 0.75], ["Se", "8g", 0.25, 0.5456, 0.0891]], "relaxed_in": "r²SCAN+rVV10", "starting_structure": "a calculated one from the Alexandria database"}, "values": {"mean_charges_e": {"Cs": 0.78, "Fe": 0.97, "Se": -1.02}, "mean_basin_volumes_Å3": {"Cs": 41.1, "Fe": 12.2, "Se": 43.7}}, "ground_state": {"method": "r²SCAN+rVV10", "program": "our DFT code", "energy_above_hull_meV_per_atom": 77, "magnetic_order": "ferromagnetic"}, "notes_on_the_results": {"notes": ["The remaining notes are on the crystal's structure and ground state.", "Calculated moments can open a gap as narrow as this crystal's in one that is really a metal, as r²SCAN's do in TaSe₂, though a real gap may also be wider."]}, "run_times": {"this_property": ["Our DFT code, r²SCAN+rVV10 single point with Bader charges (18 atoms, 64 k-points, spin-polarised): 68 s on 16 vCPUs (Intel Xeon)."]}}